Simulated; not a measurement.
{"formula": "MoO3", "space_group": "Pnma", "property": "point defect", "of": {"defect": "F on O's site", "site": ["O", "4c", 0.0889, 0.25, 0.5206]}, "method": {"name": "r²SCAN+rVV10 supercell at one k-point, searched from several starting structures in PBEsol, corrected for its size, and set against HSE06's band edges, with the energies of the states that are stable or nearly so from a larger supercell of 256 atoms", "program": "VASP 6.6.1, with our DFT code for the band edges and the permittivity, and pydefect 0.10.1 for the correction", "known_error": "Twenty donors' levels were 0.15 eV from measured ones on average, but the seven deeper than 0.1 eV were 0.4 off and the worst 1.4; formation energies were 0.5 eV off for Schottky and Frenkel pairs, nearly all in halides, and a like calculation of neutral oxygen vacancies was 0.8 eV off; those tests had no larger supercell."}, "notes": ["Only the nearest neighbours are listed, so longer bonds may be left out. An element's sites are numbered in the order in which the structure lists them. In such a compound of Mo, HSE06's gap may be too wide as well as too narrow, and the levels' depths err with it. The edges' error also passes into the formation energies of charged states, and of those with a shallow or localised carrier.", "The remaining notes are on the crystal's structure and ground state.", "A real form can lie above another if it is made at high pressure or temperature. DFT can also misrank two forms, as r²SCAN puts rutile above anatase, and hcp Co above bcc.", "The gap in r²SCAN+rVV10 is typically 20 to 30% too narrow, by our tests."], "caution": "Some of these results are doubtful; see the notes after them.", "structure": {"cell": {"a": 13.767, "b": 3.677, "c": 3.906}, "sites": [["Mo", "4c", 0.105, 0.25, 0.0779], ["O", "4c", 0.0889, 0.25, 0.5206], ["O", "4c", 0.2256, 0.25, 0.0345], ["O", "4c", 0.4338, 0.25, 0.4999]], "relaxed_in": "r²SCAN+rVV10", "starting_structure": "a measured one from the Crystallography Open Database"}, "values": {"host_band_gap_eV": 3.27, "stable_charges": [1, 0], "further_charges_may_be_stable": true, "transition_levels": [{"charges": "+1/0", "above_valence_band_eV": null, "below_conduction_band_eV": null}], "formation_energy_with_fermi_level_at_valence_band_top_eV": {"+1": -1.99, "0": null}, "formation_energy_with_fermi_level_in_mid_gap_eV": -0.35, "growth_for_these_energies": {"chemical_potentials_from_elements_at_0_K_eV": {"F": -2.38, "O": -0.81}, "in_equilibrium_with": ["solid Mo₉O₂₆ from the Materials Project", "solid MoO₂F₂ from Alexandria"]}, "unpaired_electrons": {"+1": 0, "0": 1}}, "ground_state": {"method": "r²SCAN+rVV10", "program": "our DFT code", "energy_above_hull_meV_per_atom": 24, "magnetic_order": "none"}, "notes_on_the_results": {"notes": ["Charges from +1 to −1 were calculated, in a supercell of 128 atoms whose images lie 10.7 Å apart. There, at one mean-value k-point, away from Γ, VASP relaxed 23 defect structures with PBEsol, and then, with r²SCAN+rVV10, the best at each charge that the defect held. A relaxation stops, often at its first step in the second functional, once it is predicted to gain under 4 meV more in the first or 8 meV in the second, and that gain is counted. One that runs out of steps may have up to 50 meV left. The size correction (after Kumagai and Oba) uses a static permittivity of 7 to 29 by axis. Each of three sites of O had its own search through the charges. The numbers here are for the site O1, on which the defect costs least in r²SCAN+rVV10, to within 0.05 eV, at a charge of 0.", "Aligned by the mean electrostatic potential, HSE06's valence-band top lies 0.65 eV below r²SCAN+rVV10's, and its conduction-band bottom 0.31 eV above r²SCAN+rVV10's, whose gap is 2.32 eV with the supercell's settings. Unless it is said below, a deep level stays put while those edges move, so its depth changes by that edge's shift.", "With r²SCAN+rVV10, VASP also relaxed the states that are stable or nearly so in a larger supercell, of 256 atoms whose images lie 15.6 Å apart, and corrected them likewise. That changed their energies by −0.02 eV at +1, +0.01 eV at 0, +0.07 eV at 0 with the electron trapped and +0.06 eV at 0 with the electron trapped in another way. The results include those changes, while the structures, the relaxation that follows a capture and any other state's energy are the first cell's. Counting from the valence-band top, the first cell alone gave (+1/0) at 1.95 eV. Not all of that is settled.", "It isn't known whether the defect can turn negative.", "At a charge of +1, it has 2 Mo at 1.98 to 2.29 Å, where O had 2 Mo at 1.74 to 2.19 Å. At a charge of 0 the defect has the localised electron. 40% of its orbital is on one Mo, with 25% in all on two more Mo nearby. The first Mo's 6 bonds to O, of 1.65 to 2.38 Å, change by between −0.07 and +0.08 Å.", "By these energies the crystal can't form from O₂ at 1000 K and 1 bar (−1.10 eV for O), so the growth that needs the least of that gas is taken, whether or not it is the best.", "The following capture's numbers are only for information, and aren't settled, since the energy of one of its two charges isn't. At a charge of 0 the defect can capture a hole from the valence-band top, which frees 2.04 eV. The atoms then move, by 1.6 amu^½ Å in mass-weighted distance, and give 0.46 eV to phonons, so the emission peaks at 1.58 eV. Of that relaxation, 0.21 eV is the correction for the cell's size, mostly for the ions' polarisation beyond it. The motion and its forces are only those within the cell. By the forces that set off that motion, the phonons' mean energy is 82 meV, and so the Huang–Rhys factor is 5.6. That makes the band 0.46 eV wide at half its height in the cold, and 0.48 eV at 300 K. The two states' parabolas cross 1.3 eV up, which is the classical barrier to capture without light. Any error in HSE06's gap passes into these energies.", "At a charge of −1 the extra electrons spread widely from each of the search's usual starting structures that settled in PBEsol, whose conduction band lies too low. So three distorted starting structures were relaxed again at a k-point where that band lies 0.24 eV higher. None gave a settled structure with those electrons localised in the gap. A DX centre isn't ruled out.", "The levels on the other sites are only for information, and are from r²SCAN+rVV10's energies in the first supercell, counted from HSE06's valence-band top. On O2 it costs 0.35 eV more in mid-gap, and has (+1/0) at 2.15 eV. On O3 it costs 0.63 eV more in mid-gap, and has (+1/0) at 2.59 eV.", "At a charge of 0 the electron is loosely trapped. In our tests such ones came out up to 1.1 eV deeper than in HSE06, so that charge's energy and levels aren't settled.", "These numbers aren't settled, and are only for information. With the Fermi level at the valence-band top, the formation energy came out at 0.05 eV at a charge of 0. A localised carrier's energy is from an orbital of the distorted cell without it, and moves with its band edge from r²SCAN to HSE06. Counted from the valence-band top, the runs put the level (+1/0) at 2.04 eV.", "With the Fermi level less than 1.99 eV above the valence-band top its energy is below zero, so it would form until it had pushed the Fermi level back.", "The remaining notes are on the crystal's structure and ground state.", "The crystal lies 24 meV per atom above another structure of this formula, in space group P2_1/c."]}, "run_times": {"this_property": ["Our DFT code, r²SCAN single point, 2 runs (16 atoms): 12 s (50 k-points) and 14 s (196 k-points) on 4 vCPUs (Intel Xeon).", "Our DFT code, r²SCAN single point with band energies, 3 runs (16 atoms): from 7 s (50 k-points, bands at 8 k-points) to 12 s (120 k-points, bands at 4 k-points) on 4 vCPUs, summing to 29 s.", "Our DFT code, HSE06 single point with band energies (16 atoms, 50 k-points, bands at 5 k-points): 41 s on 16 vCPUs (AMD EPYC).", "Our DFT code, r²SCAN DFPT Γ-point phonons, permittivity and Born charges with their ground state (16 atoms, 50 k-points, further k-points of its own for the field's response): 2.6 min on 4 vCPUs (Intel Xeon Platinum 8488C).", "pydefect, finite-size charge corrections, 43 runs: 2 to 9 s each on 4 vCPUs, summing to 2.8 min.", "Its runs, timed or not, include those on the perfect crystal, and any on an element, but not those behind its hull of competing phases."]}}